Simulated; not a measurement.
{"formula": "YOBr", "space_group": "P4/nmm", "property": "effective masses", "method": {"name": "r²SCAN+rVV10 without spin–orbit coupling or phonons, as the bare bands' conductivity masses, averaged over each edge's carriers at 300 K", "program": "The DFT code and BoltzTraP2 26.3.1", "known_error": "In our tests against HSE06 with spin–orbit coupling, r²SCAN's mean masses were 8% off for the electrons of 12 semiconductors and 13% off for the holes of nine, which were mostly too light."}, "notes": ["A carrier's mass is the harmonic mean over directions.", "The distance to the next band is the least at one k-point, among the states within 0.1 eV of the edge.", "The remaining notes are on the crystal's structure and ground state.", "The gap in r²SCAN+rVV10 is typically 20 to 30% too narrow, by our tests."], "caution": "The crystal's structure or ground state is in some doubt; see the notes after the results.", "structure": {"origin_choice": 2, "cell": {"a": 3.832, "c": 8.22}, "sites": [["Y", "2c", 0.25, 0.25, 0.137], ["O", "2a", 0.75, 0.25, 0], ["Br", "2c", 0.25, 0.25, 0.6649]], "relaxed_in": "r²SCAN+rVV10", "starting_structure": "a calculated one from the Materials Project"}, "values": {"electron_mass_mₑ": 0.66, "electron_masses_by_direction_mₑ": {"in the ab plane": 0.54, "along c": 1.3}, "electron_density_of_states_mass_mₑ": 0.71, "effective_density_of_conduction_states_at_300_K_per_cm3": 1.5e+19, "conduction_bottom_at": "Γ", "distance_to_the_next_conduction_band_eV": 0.33, "hole_mass_mₑ": 1.7, "hole_masses_by_direction_mₑ": {"in the ab plane": 2.3, "along c": 1.1}, "hole_density_of_states_mass_mₑ": 1.8, "effective_density_of_valence_states_at_300_K_per_cm3": 5.9e+19, "valence_top_at": "Γ", "distance_to_the_next_valence_band_eV": 0.06}, "ground_state": {"method": "r²SCAN+rVV10", "program": "dft", "energy_above_hull_meV_per_atom": 0, "magnetic_order": "none"}, "notes_on_the_results": {"notes": ["The remaining notes are on the crystal's structure and ground state.", "Only estimates put some other structures of this formula higher, so one may still be lower. They rest partly on a stored DFT result in the DFT code's r²SCAN+D3, shifted by a fit to the scale of the DFT code's r²SCAN+rVV10, and partly on a structure that a learned potential relaxed, and DFT didn't."]}, "run_times": {"this_property": ["r²SCAN+rVV10 single point with band energies, 4 runs (6 atoms, 72 k-points): from 4 s (bands at 8 k-points) to 8 s (bands at 56 k-points) on 4 vCPUs (Intel Xeon), summing to 26 s.", "r²SCAN+rVV10 single point with band energies, 2 runs (6 atoms, 72 k-points, bands at 320 k-points): 4 to 6 s each on 16 vCPUs.", "BoltzTraP2, band interpolation and Boltzmann transport (6 atoms, 5 bands, 401 irreducible k-points): 17 s on 4 vCPUs (AMD EPYC).", "Together these used 5.5 vCPU-minutes."]}}